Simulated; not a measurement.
{"formula": "KLiTcBr6", "space_group": "P-31c", "property": "Bader charges", "method": {"name": "r²SCAN+rVV10, with Bader's analysis of the density", "program": "our DFT code", "known_error": "In our tests on over 100 crystals, our DFT code's and VASP's mean charges of an element differed by 0.01 e in the median, and by about 0.3 e at most, in perchlorates, where our DFT code's match a calculation with all the electrons."}, "notes": ["A Bader charge is not an oxidation state: in a salt it's usually smaller, and in an alloy it also counts how the atoms share the space.", "Our own script averages the atoms' charges, and gives any maximum of the density on a bond between two like atoms of a non-metal or metalloid to those atoms.", "The remaining notes are on the crystal's structure and ground state.", "Without a U, the gap in r²SCAN+rVV10 of a compound with moments on an open d shell can be several times too narrow.", "r²SCAN+rVV10 can choose the wrong magnetic order, or give one to a crystal that really has none."], "values": {"mean_charges_e": {"K": 0.85, "Li": 0.91, "Tc": 1.45, "Br": -0.54}, "mean_basin_volumes_Å3": {"K": 21.9, "Li": 3.8, "Tc": 13.9, "Br": 38.6}}, "structure": {"cell": {"a": 6.772, "c": 13.912}, "sites": [["K", "2b", 0, 0, 0], ["Li", "2c", "1/3", "2/3", 0.25], ["Tc", "2d", "2/3", "1/3", 0.25], ["Br", "12i", 0.0187, 0.3768, 0.6447]], "relaxed_in": "r²SCAN+rVV10", "starting_structure": "a calculated one from the Alexandria database"}, "ground_state": {"method": "r²SCAN+rVV10", "program": "our DFT code", "energy_above_hull_meV_per_atom": 52, "magnetic_order": "antiferromagnetic"}, "run_times": {"this_property": ["Our DFT code, r²SCAN+rVV10 single point with Bader charges (36 atoms, 54 k-points, spin-polarised): 95 s on 16 vCPUs (Intel Xeon)."]}}